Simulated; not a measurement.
{"formula": "Sc3Ru2PdGa3", "space_group": "P-62m", "property": "Mössbauer parameters", "of": {"nucleus": "99Ru"}, "method": {"name": "r²SCAN", "program": "dft", "known_error": "In our tests its isomer shifts missed 11 measured ones by 0.06 mm/s on average, of a range of 1.9."}, "notes": ["The parameters are for atoms at rest. Velocities are for the γ ray of 89.4 keV. The coupling is eQVzz, for the excited level's tabulated quadrupole moment Q of +231 mb (Stone, IAEA, INDC(NDS)-0833, 2021).", "The isomer shift is against Ru metal, from the density at the nucleus by a straight line that is fitted to the measured shifts of 11 sites. Four of those are complex ions, which we calculated in salts of our own choice. We haven't compared this nucleus's calculated couplings with measured ones."], "caution": "Some of these results are doubtful; see the notes after them.", "structure": {"cell": {"a": 7.191, "c": 3.368}, "sites": [["Sc", "3f", 0.3965, 0, 0], ["Ru", "2d", "1/3", "2/3", 0.5], ["Pd", "1a", 0, 0, 0], ["Ga", "3g", 0.7222, 0, 0.5]], "relaxed_in": "r²SCAN", "starting_structure": "a calculated one from the Open Quantum Materials Database"}, "values": {"sites": {"Ru": {"isomer_shift_mm_per_s": -0.08, "quadrupole_coupling_mm_per_s": 0.45, "Vzz_1e21_V_per_m2": 5.8, "asymmetry": 0, "Vzz_axis": "along c"}}}, "ground_state": {"method": "r²SCAN", "program": "dft", "energy_above_hull_meV_per_atom": 58, "magnetic_order": "none"}, "notes_on_the_results": {"notes": ["At Ru, a coarser mesh of k-points changes the quadrupole coupling by 0.03 mm/s.", "By Löwdin's projections, Ru's d orbitals hold 7.58 electrons, and dxy + dx²−y² − (dxz + dyz)/2 − dz² is −0.02, with z along the axis of Vzz. These counts move charge from anions to cations, so they compare only between sites with like neighbours, and to about 0.03 electron. A positive imbalance makes Vzz more positive, but uneven p orbitals, which aren't counted, often outweigh it."]}, "run_times": {"this_property": ["r²SCAN single point with electric field gradients (9 atoms, 3,456 k-points): 24 s on 16 vCPUs (AMD EPYC).", "r²SCAN single point with electric field gradients (9 atoms, 1,539 k-points): 36 s on 4 vCPUs (AMD EPYC).", "r²SCAN single point (9 atoms, 735 k-points): 25 s on 4 vCPUs (AMD EPYC).", "Together these used 10 vCPU-minutes."]}}